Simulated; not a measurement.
{"formula": "Pd2ZrIn", "space_group": "P6_3/mmc", "property": "plasma frequency and Fermi velocity", "method": {"name": "r²SCAN", "program": "The DFT code and BoltzTraP2 26.3.1", "known_error": "In our tests on 28 metals, its plasma frequencies missed the measured ones by 13% in the median and were mostly too high, most of all in the magnets Fe and FeSn, at 1.7 and 2.6 times the measured."}, "notes": ["BoltzTraP2 interpolated the bands from 135 irreducible k-points. The sums over the Fermi surface are at 300 K, without spin–orbit coupling. The plasma frequency is Drude's, unscreened. All electrons are taken to have one mean free path λ, which isn't calculated. Correlations that make electrons heavier are left out."], "structure": {"cell": {"a": 4.494, "c": 8.495}, "sites": [["Pd", "4f", "1/3", "2/3", 0.5886], ["Zr", "2c", "1/3", "2/3", 0.25], ["In", "2a", 0, 0, 0]], "relaxed_in": "r²SCAN", "starting_structure": "a calculated one from the Alexandria database"}, "values": {"plasma_frequency_eV": 4.57, "rms_fermi_velocity_1e5_m_per_s": 4.95, "resistivity_times_mean_free_path_1e-16_ohm_m2": 12.3, "lowest_plasma_frequency_eV": 4.14, "highest_plasma_frequency_eV": 4.78, "resistivity_times_mean_free_path_along_best_axis_1e-16_ohm_m2": 11.6, "resistivity_times_mean_free_path_along_worst_axis_1e-16_ohm_m2": 14.1}, "ground_state": {"method": "r²SCAN", "program": "dft", "energy_above_hull_meV_per_atom": 56, "magnetic_order": "none"}, "notes_on_the_results": {"notes": ["The plasma frequency is 4.78 eV in the ab plane and 4.14 along c, with a root mean square of 4.57. On their own k-mesh, these sums have 0.61 states per eV and atom at the Fermi level.", "The resistivity times λ is 11.6 × 10⁻¹⁶ Ω m² in the ab plane and 14.1 along c, with a harmonic mean of 12.3.", "The remaining notes are on the crystal's structure and ground state.", "The crystal lies 56 meV per atom above another structure of this formula, one from the Materials Project in space group Fm-3m."]}, "run_times": {"this_property": ["r²SCAN single point with band energies, 2 runs (8 atoms, 405 k-points): 18 s (bands at 135 k-points) and 29 s (bands at 64 k-points) on 4 vCPUs (Intel Xeon).", "r²SCAN single point with band energies (8 atoms, 405 k-points, bands at 320 k-points): 11 s on 16 vCPUs (Intel Xeon).", "BoltzTraP2, band interpolation and Boltzmann transport, 2 runs (8 atoms, 6 bands): 5 s (64 irreducible k-points) and 5 s (135 irreducible k-points) on 4 vCPUs (AMD EPYC).", "Together these used 6.7 vCPU-minutes."]}}